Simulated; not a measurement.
{"formula": "YbCuGe", "space_group": "P6_3/mmc", "property": "magnetic ordering temperature, exchange couplings and magnons", "method": {"name": "r²SCAN linear response, with a classical Monte Carlo", "program": "The DFT code and UppASD 6.0.2"}, "notes": ["The spins are turned slightly, with all the electrons free to relax, and the energy is mapped on E = −Σ J e·e over pairs of unit vectors, so a positive J favours parallel spins.", "The response is on a k-mesh of 432 points, with 132 empty bands and a smearing of 0.1 eV.", "The Curie–Weiss temperature is much rougher than an ordering temperature, and can have the wrong sign where couplings compete.", "The remaining notes are on the crystal's structure and ground state.", "r²SCAN binds trivalent Yb too weakly, by about 0.6 eV for each Yb atom beyond its usual error, and divalent YbCl₂ by 0.4, in our tests against measurement. It also puts Yb's filled 4f levels too high, which narrows the gap of a compound of divalent Yb or closes it."], "caution": "Some of these results are doubtful; see the notes after them.", "values": {"neel_temperature_K": null}, "structure": {"cell": {"a": 4.167, "c": 7.629}, "sites": [["Yb", "2a", 0, 0, 0], ["Cu", "2c", "1/3", "2/3", 0.25], ["Ge", "2d", "1/3", "2/3", 0.75]], "relaxed_in": "r²SCAN", "starting_structure": "a calculated one from the Materials Project"}, "ground_state": {"method": "r²SCAN", "program": "dft", "energy_above_hull_meV_per_atom": 16, "magnetic_order": "antiferromagnetic", "kind_of_order_is_decided_in_this_method": false}, "notes_on_the_results": {"notes": ["Because of the f moments of Yb, none of the figures below is given as a value.", "In this calculation it is a metal. Its spins are Yb 0.45 μB, with what they induce around them. Spin–orbit coupling is left out, and the functional describes the f moments of Yb badly, so what follows may be far from the truth.", "The chief couplings in meV, each with the first atom's number of such neighbours and how their spins lie: Yb–Yb −1.20 (2 at 3.81 Å, opposed), −0.08 (6 at 4.17 Å, 67% opposed), −0.05 (12 at 5.65 Å, 33% opposed), −0.03 (6 at 7.22 Å, 67% opposed), −0.21 (2 at 7.63 Å, parallel), −0.03 (12 at 8.69 Å, 67% opposed). They are chosen by strength, number and nearness, and the strongest left out is Yb–Yb +0.18 (2 at 11.44 Å, opposed).", "All of one atom's couplings add up to: Yb +2.19 meV. In such a sum each counts as positive where it favours this order. The model fades them out between 7 and 14 Å, and each sum is of the faded ones, though the chief couplings are given whole. In the model, parallel spins lie 3.2 meV per spin above this order, with the structure held.", "In the model this order is stable against every small turn, so no spiral, canting or other order lies lower.", "In a classical Monte Carlo (UppASD) it orders at 2.6 K, against 8.4 K in mean field. Moments this small change their size as they turn, which the model leaves out, so the temperatures may be wrong by a factor of two or more. Couplings that oppose this order cancel 38% of those that favour it. The Monte Carlo's figure is sensitive to errors in that share. The Curie–Weiss temperature is −17 K.", "Magnons, by UppASD's linear spin-wave theory without anisotropy: their band is 8.4 meV wide, and long waves travel at 3.4 km/s in the fastest direction and 2.6 in the slowest. The higher magnons would be broadened by the electrons' spin flips.", "The remaining notes are on the crystal's structure and ground state.", "The crystal lies 16 meV per atom above another structure of this formula, one from Alexandria in space group Pnma.", "The magnetic order is undecided, since the lowest states are too close to rank with confidence. DFT often gives a metal weak moments that the real one lacks, so this one's may not be real.", "Spin–orbit coupling takes the ground state's density of states at the Fermi level from 1.58 to 2.43 per eV per atom. So large a change may come from a sharp peak, and is then unreliable.", "Spin–orbit coupling takes the ground state's largest spin moment from 0.37 to 0.23 μB."]}, "run_times": {"this_property": ["r²SCAN single point (12 atoms, 72 k-points, spin-polarised, light settings): 38 s on 4 vCPUs (AMD EPYC).", "r²SCAN single point with exchange couplings (12 atoms, 432 k-points, spin-polarised): 54 min on 16 vCPUs (AMD EPYC).", "UppASD, classical Heisenberg Monte Carlo temperature scan with the model's ground state and spin waves (4 spins and 396 couplings per cell, supercells of some thousands of spins): 23 s on 16 vCPUs (AMD EPYC).", "Together these used 15 vCPU-hours."]}}